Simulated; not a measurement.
{"formula": "BaAg4In6", "space_group": "P-6m2", "property": "orbital make-up of the electronic states", "method": {"name": "r²SCAN, with Löwdin's projections of the states", "program": "our DFT code", "known_error": "In our tests on 61 crystals, our DFT code and VASP agreed within 0.05 eV on a centre and 1 point on a share nine times in ten, but another choice of orbitals often changes a share by 10 to 60% of itself, and typically moves a centre by 0.1 eV, or by 0.3 for an early metal's d and 0.7 for a metal's p."}, "notes": ["Our DFT code projects the states on free atoms' orbitals, made orthogonal by Löwdin's method, and our own script averages over energy, so counts and shares are approximate.", "A shell's centre is the mean energy of the middle 80% of its filled states, over all its element's atoms, and its marks are the means around their 10% and 90% points. Its count includes its share of the bonds, so a formally empty shell has one too.", "Energies are from the Fermi level, and states are counted down to −12 eV, or −17 for Ba 5p, In 5s and In 5p. A shell may have gaps between its marks, so its centre is a mean and needn't be a level. Weight in a distant band can pull a mark far out, and the centre too.", "Densities of states are of both spins, and are converged to about 5%, except beside narrow peaks and in dips. Those at the Fermi level are averaged over about 0.1 eV, so beside a steep edge they take in its tail.", "The rest of the states lies in shells that aren't named, such as most elements' outer s, or in no orbital, as between the atoms. Most metals' empty p shells aren't projected on, so their neighbours' counts and shares take in part of that weight.", "The empty d shell of Ba is projected on for the shares, and not for the counts.", "The d shell of Ba is wide enough to take in part of the neighbours' states, so its weight at the Fermi level can be too high.", "These states are calculated without spin–orbit coupling, which would split Ba 5p and In 5p."], "values": {"filled_shells": {"Ba 5p": {"electrons_per_atom": 6.0, "centre_eV": -14.19, "lower_mark_eV": -14.3, "upper_mark_eV": -14.0}, "Ag 4d": {"electrons_per_atom": 9.8, "centre_eV": -5.4, "lower_mark_eV": -6.2, "upper_mark_eV": -4.5}, "In 5s": {"electrons_per_atom": 1.3, "centre_eV": -5.39, "lower_mark_eV": -8.5, "upper_mark_eV": -1.4}, "In 5p": {"electrons_per_atom": 2.2, "centre_eV": -3.24, "lower_mark_eV": -7.4, "upper_mark_eV": -0.7}}, "states_at_the_fermi_level_per_eV_per_atom": 0.35, "mean_states_per_eV_per_atom_in_ranges_from_the_fermi_level": {"−1.5 to 0 eV": 0.33, "−0.3 to 0 eV": 0.28, "0 to 0.3 eV": 0.37, "0 to 1.5 eV": 0.37}, "shares_at_the_fermi_level_percent": {"In 5p": 54, "In 5s": 17, "Ba 5d": 11, "Ag 4d": 5, "the rest": 12}, "states_at_the_fermi_level_per_eV_per_atom_of_its_element": {"Ba 5d": 0.44, "Ag 4d": 0.048, "In 5s": 0.11, "In 5p": 0.35}}, "structure": {"cell": {"a": 8.06, "c": 4.681}, "sites": [["Ba", "1a", 0, 0, 0], ["Ag", "1c", "1/3", "2/3", 0], ["Ag", "3k", 0.7899, 0.2101, 0.5], ["In", "3j", 0.5362, 0.4638, 0], ["In", "3k", 0.2006, 0.7994, 0.5]], "relaxed_in": "r²SCAN", "starting_structure": "a calculated one from the Alexandria database"}, "ground_state": {"method": "r²SCAN", "program": "our DFT code", "energy_above_hull_meV_per_atom": 21, "magnetic_order": "none"}, "notes_on_the_results": {"notes": ["Within 1.5 eV of the Fermi level the density of states, per eV and atom and averaged over about 0.1 eV, is highest (0.52) at +1.40 eV. Within 1.5 eV of the Fermi level it is lowest (0.27) at −0.20 eV."]}, "run_times": {"this_property": ["Our DFT code, r²SCAN single point with density of states, 2 runs (11 atoms, 200 k-points, 1,400-point k-mesh for the density of states): 30 to 39 s each on 16 vCPUs (AMD EPYC).", "Of these, the runs added for the analysis of the shells (methods run: r²SCAN) used 10 vCPU-minutes.", "Of these, the runs added for the analysis of the Fermi level (methods run: r²SCAN) used 8.0 vCPU-minutes.", "A calculation may also rest on runs that weren't added for it."]}}